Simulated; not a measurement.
{"formula": "Y3PdPt2Sn3", "space_group": "P-62m", "property": "optical response and colour of a metal", "method": {"name": "r²SCAN", "program": "dft", "known_error": "In our tests on 21 metals, its reflectance near 633 nm missed the measured one by 4 percentage points in the median, but by 19 to 28 in copper, TiN and AuAl₂, and in an earlier test by 38 in VN."}, "notes": ["The spectrum is that of independent particles, without local fields or spin–orbit coupling. The free electrons' damping isn't calculated, but taken as 0.1 eV. The transitions between bands are smeared by 0.1 eV, and their lifetimes, which would smooth peaks and dips, are left out.", "A reflectance is a flat surface's at normal incidence, and the colour is that of its mirror reflection in daylight. They and ε are means over polarisations. The film is free-standing and has that mean ε, and the sunlight is AM1.5G. The sphere is far smaller than the wavelength, and a value for a range is a mean over photon energy. The dip is the lowest clear local minimum from 390 to 750 nm, and its place is only rough.", "The lowest plasmon is taken as the first energy at which ε₁ rises through zero with an ε₂ under 2, or under 5 if that zero is sharp. The strongest peak of energy loss can lie far higher. Over 8 eV ε₁ often grazes zero, so the plasmon can be many eV wide, and another zero could have counted. Its energy hasn't been tested against measurement."], "values": {"unscreened_plasma_energy_of_free_electrons_eV": 3.14, "least_unscreened_plasma_energy_over_polarisations_eV": 2.6, "polarisation_of_plasmon_and_onset": "along c", "lowest_plasmon_eV": 14.44, "interband_onset_eV": null, "reflectance_percent": {"450 nm": 45, "550 nm": 51, "633 nm": 57, "650 nm": 57}, "permittivity_at_633_nm": {"ε1": 3.3, "ε2": 25}, "dip_in_reflectance": {"wavelength_nm": 480, "reflectance_percent": 40}, "interband_ε2": {"0.5 eV": 9.9, "0.75 eV": 14, "1 eV": 33, "1.25 eV": 28, "1.5 eV": 29, "2 eV": 24, "3 eV": 17, "5 eV": 7.8}, "colour_CIELAB": {"L*": 76, "a*": 7, "b*": 7, "C*": 10}, "sunlight_absorbed_by_an_opaque_piece_percent": 47, "daylight_through_a_10_nm_film_percent": 26, "width_of_hyperbolic_range_eV": 0.0, "absorption_of_a_small_sphere_in_water_um2_per_um3": {"400 to 700 nm": 14, "700 to 1350 nm": 3.7}, "mean_interband_ε2_from_800_to_2500_nm": 23}, "structure": {"cell": {"a": 7.478, "c": 4.023}, "sites": [["Y", "3f", 0.4088, 0, 0], ["Pd", "1a", 0, 0, 0], ["Pt", "2d", "1/3", "2/3", 0.5], ["Sn", "3g", 0.743, 0, 0.5]], "relaxed_in": "r²SCAN", "starting_structure": "a calculated one from the Open Quantum Materials Database"}, "ground_state": {"method": "r²SCAN", "program": "dft", "energy_above_hull_meV_per_atom": 0, "magnetic_order": "none"}, "notes_on_the_results": {"notes": ["The free electrons' plasma energy is 3.14 eV (2.6 across c and 4.0 along c). The plasmon is given for light polarised along c, where the crystal conducts best. That polarisation's ε₁ first rises through zero at 0.61 eV, but with an ε₂ of 9.5 that is too damped to count as a plasmon. The lowest zero that is sharp, or has little loss, is the plasmon at 14.44 eV.", "Up to 8 eV, the mean ε₂ of the transitions between bands has local peaks of 34 at 1.1 eV and 17 at 3.2 eV. For light polarised along c, the ε₂ of the transitions between bands is already over 1 at 0.3 eV, the lowest energy that is looked at, so no onset is given. A clear window, in which it stays under 1 just above the plasmon, is looked for only where the plasmon lies under 5 eV.", "At 633 nm, by axis, ε is 7.8 + 30i across c and −5.7 + 14i along c.", "Between 0.5 and 5 eV, a small sphere of it in water absorbs with its most prominent peak at 2.32 eV, where its cross-section for each volume is 19 μm² per μm³ and ε is −0.22 + 7.5i for the polarisation that absorbs most. By 5 eV that cross-section has risen further, to 64. The sphere's plasmon needs ε₁ near −3.5 and a small ε₂.", "From 1.10 eV to 2.09 eV, ε₁ is negative for one polarisation and positive for another, and that is the widest of several such stretches. But to count as hyperbolic it has to be larger in size than ε₂ in both, and no such range is 0.05 eV wide. Within that stretch it comes nearest at 1.64 eV, where ε is 13 + 27i across c and −7.6 + 20i along c."]}, "run_times": {"this_property": ["r²SCAN single point with independent-particle optics (9 atoms, 396 k-points, 152 bands, k·p interpolation between the k-points): 2.1 min on 4 vCPUs (AMD EPYC)."]}}